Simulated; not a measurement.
{"subject": "ZnO with H on 1.39% of the O sites (5.9×10²⁰ cm⁻³)", "series": ["Dopants on 1.39% of the O sites of ZnO (5.9×10²⁰ cm⁻³)", "H on O in ZnO"], "host": {"name": "ZnO", "space_group": "P6_3mc", "conventional_vectors_ang": {"a": [3.235, 0.0, 0.0], "b": [-1.618, 2.802, 0.0], "c": [0.0, 0.0, 5.212]}, "about": "Its lattice was relaxed beforehand in our DFT code, with r²SCAN.", "conduction_edge_at": "Γ", "valence_edge_at": "Γ"}, "cell": {"about": "One neutral dopant in a periodic cell with the undoped lattice, so the dopants form an ordered array, all of them substitutional, with no pairs, clusters or compensating defects. It doesn't show whether so much can be dissolved, or how much of it would be active in a real sample. In particular, one neutral dopant can't form a negative DX centre by taking another's electron.", "formula": "Zn72O71H", "nearest_dopants_apart_ang": 11.2, "vectors_ang": [[-9.706, -5.604, 0.0], [-9.706, 5.604, 0.0], [0.0, 0.0, -15.635]]}, "structure": {"method": "r²SCAN in VASP 6.6.1 (our patched build), on a k-mesh of 3×3×3, through Γ, with our own optimiser. PBEsol first relaxed 6 starts with no symmetry in a cell of 72 atoms: the dopant on its site, with its neighbours moved out or in, with a bond broken in either of two ways, and shaken. r²SCAN then relaxed the lowest few there, each with the symmetry that it nearly had, and the best once more with no symmetry and a bond stretched. The lowest, and up to three others that might be lower at this concentration, were then relaxed in this cell. A form with less symmetry is taken only if it's lower by about 0.03 eV. In r²SCAN, a dopant whose valence differs from the replaced atom's began with a moment, and unless one is given lost it, or was lower without it. A hybrid's own relaxation, which wasn't run, might trap a carrier that this leaves free.", "site": "O site, beside 4 Zn", "point_group": "3m", "keeps_the_site's_symmetry": true, "dopant's_move_ang": 0.15, "bonds_ang": ["Zn 1.933", "Zn 1.933", "Zn 1.933", "Zn 2.419"], "the_replaced_atom's_bonds_ang": ["Zn 1.971", "Zn 1.971", "Zn 1.971", "Zn 1.978"], "atoms_near_the_dopant_ang": ["H 0.000 0.000 0.000", "Zn -1.619 -0.935 0.494", "Zn 0.000 1.869 0.494", "Zn 1.619 -0.935 0.494", "Zn 0.000 0.000 -2.419", "O -1.597 -0.922 2.440", "O 0.000 1.844 2.440", "O 1.597 -0.922 2.440", "Zn 0.000 0.000 3.143", "O -3.192 0.004 -0.155", "O 1.592 -2.766 -0.155", "O -1.592 -2.766 -0.155", "O 1.599 2.762 -0.155", "O -1.599 2.762 -0.155", "O 3.191 0.004 -0.155", "O -1.627 -0.939 -2.741", "O 0.000 1.879 -2.741", "O 1.627 -0.939 -2.741", "Zn 0.000 -3.757 0.483", "Zn 3.254 1.879 0.483", "Zn -3.254 1.879 0.483", "Zn -3.254 0.010 -2.139", "Zn 1.618 -2.824 -2.139", "Zn -1.618 -2.824 -2.139", "Zn 1.636 2.813 -2.139", "Zn -1.636 2.813 -2.139", "Zn 3.254 0.010 -2.139"]}, "lattice_strain": {"method": "r²SCAN in VASP 6.6.1 (our patched build): the doped cell's stress, less the undoped cell's and corrected for the plane waves' cutoff and the forces left on its atoms, over the host's stiffness. This is the strain that would free the cell, to first order, averaged over the dopant's orientations. It includes the free carriers' own effect. The bands below are at the undoped lattice, and the gap's further change is the undoped host's under this strain, in r²SCAN.", "known_error": "Against measured lattices, for 17 dopants in Si, Ge, diamond, GaAs, GaSb and two oxides, the median error in the strain over the dopants' density was 0.25 Å³, or 9%, with every sign right, which passed our check. In those oxides, Nb's in SrTiO₃ was 1% too large, and Sn's in In₂O₃ 37% too small. It has no layered host.", "mean_linear_strain_percent": 0.056, "by_axis_percent": {"across c": 0.005, "along c": 0.158}, "linear_strain_over_the_dopants'_density_ang3": 0.95, "gap's_further_change_eV": -0.004}, "bands": {"method": "Each method is a self-consistent run in VASP 6.6.1 (our patched build) on the structure above, with a Gaussian smearing of 0.08 eV and no spin–orbit coupling. Our own script unfolds its orbitals by projecting them on the host's Bloch states. A doped cell's band edge is where most of the weight of the host's edge state has gone, so the dopant's own states may lie in the gap beyond it. Where the dopant splits degenerate states, an edge or valley is the mean of those that fold onto one k-point of the cell. Changes are from the same cell with no dopant, and an edge's own shift is against the mean potential at the cores of the host's atoms beyond the dopant's neighbours. A share on an atom is that of the weight within all the atoms' spheres. Carriers count as free where over half of their orbital (or 35%, if that gives a whole number of them) lies on the host's few states nearest the edge, or nearly all on its nearest dozen, and the edge itself holds some. Two filled orbitals that share one such state evenly count as one. The plane waves reach 430 eV, with the PAW files H_GW, O_GW and Zn_GW. The undoped host's Fermi surface for that many carriers comes from fine k-meshes of its primitive cell, in the same method, at 0 K, and gives the rigid bands' values. The unfolded band's shift and slope at one pair of k-points then give the values with the dopant, and those with the same carriers in a uniform background in its place. Those points lie away from the array's Bragg planes, on HSE06's surface for the nearest of 0.5, 1, 2 or 3 carriers in the cell. An ordered array also slows an orbital just by mixing in the host's states that it folds nearby, as a random alloy wouldn't. So the slope is divided by that which the same mixture of up to 14 of the nearest would have in the rigid bands. The Fermi level and the edges keep the array's repulsion between those states, except among nearly level ones, whose mean is taken. The optical mass is ne²/ε₀ωp², with ωp unscreened, so a measured plasma edge lies lower by about √ε∞. It has no enhancement by phonons. None of these functionals has the carriers' dynamical screening, which narrows a real doped crystal's gap, and only the hybrid has part of their exchange. The absorption edge is the lowest vertical transition that the carriers don't block, whether or not it's allowed, with no excitons or band tails. The band that holds no carriers is taken to shift as its edge does. The array folds host states near the conduction edge onto each other, and the dopant's self-consistent potential mixes them. The scattering potential is the root-mean-square matrix element between those that first become nearly level, about 0.54 eV from the edge and 0.40 Å⁻¹ apart, times the cell's volume. Where a second band is nearly level at the same wavevector, the mean includes the element with it too, which may be zero by symmetry. In the Born approximation the rate of scattering between them goes as its square. It isn't a mobility, and says nothing of scattering between other states. It's left out where the dopant mixes them strongly with further levels.", "known_error": "The masses missed our check against measured plasma energies: for 10 pairs of host and dopant, HSE06's median error was 32%, and the meta-GGAs' 19 to 34%. In HSE06, Mo in In₂O₃ got no mass, and counts as a miss. P in Ge was within 1%, Sn in In₂O₃ about 10% too light, C in GaAs 45% too heavy, and Nb in SrTiO₃ 65% too light. Two labs' masses for Al in ZnO themselves differ by a factor of 1.8. The rise of the absorption edge, or of the Fermi level over the valence edge, missed our check: for 10 donors in oxides and GaN, HSE06's was always above the measured one, by a median of 0.24 eV, or 82%, and the meta-GGAs' by 0.23 to 0.29 eV. It had the right order in 39 of the 41 pairs of one lab's samples that differ by over 0.05 eV. The gap's narrowing by carriers missed our check: for Si in β-Ga₂O₃ and Zn in GaAs, HSE06 gave only about 12% of that inferred from measurements, and the meta-GGAs about 5%. In our tests on F in ZnO and Al in Si, a cutoff of 620 eV with finer grids moved the meta-GGAs' change of gap, Fermi level and mass by at most 1%. For Al in 54 atoms of Si, a finer k-mesh moved HSE06's by 3%, 1% and under 1%. The array's shape matters. For 147 dopants in two shapes of cell, scaled to one concentration, r²SCAN's change of gap differed by a median of 0.012 eV (28% of it), and for one in ten by over 0.04 eV, or more than its own size. Between two shapes of cell, for 120 donors and acceptors in r²SCAN, the dopant's effect on the Fermi level differed by a median of 0.006 eV (2% of its depth), and for one in ten by over 0.04 eV (9%). Its effect on the mass differed by under 4% of the mass for nine in ten.", "r²SCAN, a meta-GGA": {"k_mesh": "3×3×3, through Γ", "spin": "It was run without spin.", "outcome": "Each dopant gives 1 free electron to the host's conduction band, or 5.9×10²⁰ cm⁻³.", "undoped_gap_eV": 1.232, "gap_change_eV": 0.115, "conduction_edge": {"shift_eV": 0.089, "weight_kept_percent": 97, "on_the_dopant_percent": 1.3}, "valence_edge": {"shift_eV": -0.026, "weight_kept_percent": 95, "on_the_dopant_percent": 0.0, "split_between": [{"shift_eV": -0.277, "weight_percent": 11}, {"shift_eV": 0.008, "weight_percent": 84}]}, "free_electrons": {"with_the_dopant": {"fermi_level_above_the_conduction_edge_eV": 0.776, "fermi_level_above_the_valence_edge_eV": 2.123, "absorption_edge's_rise_eV": 0.977, "optical_mass_in_electron_masses": 0.424, "unscreened_plasma_energy_eV": 1.38}, "undoped_in_a_uniform_background": {"gap_change_eV": -0.012, "fermi_level_above_the_conduction_edge_eV": 0.872, "absorption_edge's_rise_eV": 0.946, "optical_mass_in_electron_masses": 0.395, "unscreened_plasma_energy_eV": 1.43}, "undoped_with_rigid_bands": {"fermi_level_above_the_conduction_edge_eV": 0.869, "absorption_edge's_rise_eV": 0.955, "optical_mass_in_electron_masses": 0.395, "optical_mass_by_axis": {"across c": 0.401, "along c": 0.384}, "unscreened_plasma_energy_eV": 1.43, "states_at_the_fermi_level_per_eV_cm3": 1.4e+21}, "rigid_bands'_change_with_spin_orbit_coupling": {"fermi_level's_depth_eV": 0.0, "optical_mass_percent": 0}}, "band_at_the_fermi_surface": {"slope_over_the_undoped_band's": 0.93, "with_only_the_seven_nearest_put_down_to_the_array": 0.93, "with_the_array's_own_slowing": 0.9, "weight_kept_percent": 93, "on_the_dopant_percent": 0.5, "on_the_replaced_atom_when_undoped_percent": 0.8}, "scattering_potential_for_electrons_eV_ang3": 130.0}, "TASK, a meta-GGA made for band gaps": {"k_mesh": "3×3×3, through Γ", "spin": "It was run without spin.", "outcome": "Each dopant gives 1 free electron to the host's conduction band, or 5.9×10²⁰ cm⁻³.", "undoped_gap_eV": 2.066, "gap_change_eV": 0.082, "conduction_edge": {"shift_eV": 0.058, "weight_kept_percent": 98, "on_the_dopant_percent": 1.1}, "valence_edge": {"shift_eV": -0.024, "weight_kept_percent": 95, "on_the_dopant_percent": 0.0, "split_between": [{"shift_eV": -0.285, "weight_percent": 11}, {"shift_eV": 0.011, "weight_percent": 83}]}, "free_electrons": {"with_the_dopant": {"fermi_level_above_the_conduction_edge_eV": 0.709, "fermi_level_above_the_valence_edge_eV": 2.858, "absorption_edge's_rise_eV": 0.88, "optical_mass_in_electron_masses": 0.43, "unscreened_plasma_energy_eV": 1.37}, "undoped_in_a_uniform_background": {"gap_change_eV": -0.029, "fermi_level_above_the_conduction_edge_eV": 0.793, "absorption_edge's_rise_eV": 0.852, "optical_mass_in_electron_masses": 0.397, "unscreened_plasma_energy_eV": 1.43}, "undoped_with_rigid_bands": {"fermi_level_above_the_conduction_edge_eV": 0.789, "absorption_edge's_rise_eV": 0.877, "optical_mass_in_electron_masses": 0.398, "optical_mass_by_axis": {"across c": 0.404, "along c": 0.386}, "unscreened_plasma_energy_eV": 1.43, "states_at_the_fermi_level_per_eV_cm3": 1.4e+21}}, "band_at_the_fermi_surface": {"slope_over_the_undoped_band's": 0.92, "with_only_the_seven_nearest_put_down_to_the_array": 0.92, "with_the_array's_own_slowing": 0.89, "weight_kept_percent": 93, "on_the_dopant_percent": 0.5, "on_the_replaced_atom_when_undoped_percent": 0.7}, "scattering_potential_for_electrons_eV_ang3": 110.0}, "LAK, a meta-GGA made for gaps and bonding": {"k_mesh": "3×3×3, through Γ", "spin": "It was run without spin.", "outcome": "Each dopant gives 1 free electron to the host's conduction band, or 5.9×10²⁰ cm⁻³.", "undoped_gap_eV": 1.463, "gap_change_eV": 0.113, "conduction_edge": {"shift_eV": 0.088, "weight_kept_percent": 97, "on_the_dopant_percent": 1.2}, "valence_edge": {"shift_eV": -0.025, "weight_kept_percent": 95, "on_the_dopant_percent": 0.0, "split_between": [{"shift_eV": -0.277, "weight_percent": 11}, {"shift_eV": 0.009, "weight_percent": 83}]}, "free_electrons": {"with_the_dopant": {"fermi_level_above_the_conduction_edge_eV": 0.748, "fermi_level_above_the_valence_edge_eV": 2.324, "absorption_edge's_rise_eV": 0.947, "optical_mass_in_electron_masses": 0.428, "unscreened_plasma_energy_eV": 1.38}, "undoped_in_a_uniform_background": {"gap_change_eV": -0.004, "fermi_level_above_the_conduction_edge_eV": 0.836, "absorption_edge's_rise_eV": 0.918, "optical_mass_in_electron_masses": 0.398, "unscreened_plasma_energy_eV": 1.43}, "undoped_with_rigid_bands": {"fermi_level_above_the_conduction_edge_eV": 0.835, "absorption_edge's_rise_eV": 0.921, "optical_mass_in_electron_masses": 0.398, "optical_mass_by_axis": {"across c": 0.403, "along c": 0.388}, "unscreened_plasma_energy_eV": 1.43, "states_at_the_fermi_level_per_eV_cm3": 1.4e+21}}, "band_at_the_fermi_surface": {"slope_over_the_undoped_band's": 0.93, "with_only_the_seven_nearest_put_down_to_the_array": 0.93, "with_the_array's_own_slowing": 0.9, "weight_kept_percent": 93, "on_the_dopant_percent": 0.5, "on_the_replaced_atom_when_undoped_percent": 0.7}, "scattering_potential_for_electrons_eV_ang3": 120.0}, "no_result": {"HSE06": "It wasn't run in this cell."}, "agreement": "The methods agree on the number of free carriers. At the undoped lattice the gap widens in r²SCAN, TASK and LAK. Against the rigid bands', the optical mass changes by no more than 8% in r²SCAN and LAK, and rises in TASK. That difference may be due to the correction for the array, rather than to the functionals."}, "run_times": ["PBEsol relaxation of a doped cell in VASP, 6 runs (72 atoms): 440 to 917 s each on 8 vCPUs (AMD EPYC, Intel Xeon).", "r²SCAN relaxation of a doped cell in VASP, 15 runs (72 to 144 atoms): 1,874 to 11,464 s each on 32 vCPUs (AMD EPYC, Intel Xeon).", "r²SCAN bands of the doped cell in VASP (144 atoms): 2,984 s on 32 vCPUs (AMD EPYC).", "r²SCAN bands of the undoped cell in VASP (144 atoms): 1,694 s on 32 vCPUs (AMD EPYC).", "r²SCAN bands of the undoped cell with carriers in a uniform background in VASP (144 atoms): 1,873 s on 32 vCPUs (Intel Xeon).", "TASK bands of the doped cell in VASP (144 atoms): 3,638 s on 32 vCPUs (AMD EPYC).", "TASK bands of the undoped cell in VASP (144 atoms): 2,910 s on 32 vCPUs (Intel Xeon).", "TASK bands of the undoped cell with carriers in a uniform background in VASP (144 atoms): 2,340 s on 32 vCPUs (AMD EPYC).", "LAK bands of the doped cell in VASP (144 atoms): 2,853 s on 32 vCPUs (AMD EPYC).", "LAK bands of the undoped cell in VASP (144 atoms): 3,335 s on 32 vCPUs (AMD EPYC).", "LAK bands of the undoped cell with carriers in a uniform background in VASP (144 atoms): 2,055 s on 32 vCPUs (AMD EPYC).", "r²SCAN stress of the doped cell in VASP (144 atoms): 6,770 s on 32 vCPUs (AMD EPYC).", "r²SCAN stress of the undoped cell in VASP (144 atoms): 1,878 s on 32 vCPUs (Intel Xeon)."]}